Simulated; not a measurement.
{"formula": "ZnSnSb2", "space_group": "I-42d", "property": "the electronic and static permittivities, Born charges and optical vibrations at Γ", "method": {"name": "the dielectric response, starting from the crystal as relaxed in r²SCAN", "program": "our DFT code", "as_run": ["Our DFT code calculated the response to a field and the vibrations at Γ by perturbation theory in r²SCAN, for the relaxed crystal. The k-mesh may be coarse for the vibrations. It wasn't refined further, since a small error in their forces would change the static permittivity by under 4%."], "in_general": "Perturbation theory gives the electronic permittivity and, except in most magnets, the Born charges. Where it can't take the ground state's functional, another stands in. Harmonic vibrations give the ions' part. Against measurements, r²SCAN's electronic permittivity was typically 5% off (HSE06's 2%), at worst 31% high or 66% low, and the top frequency 3%. Across 120 crystals, r²SCAN's static permittivity was typically 4% off below 20, and 21% above. Our DFT code gives the electrons' response and force constants. A repeat uses VASP. Our own scripts take slopes where runs give only forces or Berry phases, impose symmetry and sum rules, find the modes, and apply Gonze and Lee's formulas.", "caveats": ["In our tests r²SCAN's ε∞ was 7% above measurement in GaAs, but 29% in Cu₂O, whose band edge has d states."]}, "notes": ["Our DFT code calculated the response to a field and the vibrations at Γ by perturbation theory in r²SCAN, for the relaxed crystal. The k-mesh may be coarse for the vibrations. It wasn't refined further, since a small error in their forces would change the static permittivity by under 4%."], "caution": "Some of these results are doubtful; see the notes after them.", "values": {"electronic_permittivity": null, "static_permittivity": null, "refractive_index": null, "birefringence": null, "lowest_optical_vibration_at_Γ_in_cm⁻¹": null, "highest_vibration_at_Γ_without_the_longitudinal_shift_in_cm⁻¹": null, "highest_vibration_at_Γ_with_the_longitudinal_shift_in_cm⁻¹": null}, "structure": {"cell": {"a": 6.311, "c": 12.667}, "sites": [["Zn", "4a", 0, 0, 0], ["Sn", "4b", 0, 0, 0.5], ["Sb", "8d", 0.2241, 0.25, 0.125]], "relaxed_in": "r²SCAN", "starting_structure": "a calculated one from the Materials Project"}, "notes_on_the_results": {"notes": ["This tool's values are printed only as calculated, and are too unsure to count as results. In r²SCAN the least direct gap is only 0.18 eV, which is under the limit that we set for relying on the response to a field.", "Electronic permittivity ε∞, with the ions held: 18.04 in the plane of a and b and 17.84 along c, with a mean of 17.97. Well below the gap and above the vibrations, the mean gives a refractive index of 4.240, and the birefringence is 0.024, with the lower index for a field along c. In r²SCAN, whose gaps are usually too narrow, the least direct gap is only 0.18 eV, so the index and the figures that follow from it may be too large. In our tests r²SCAN's ε∞ was 7% above measurement in GaAs, but 29% in Cu₂O, whose band edge has d states.", "Born charges in e, as means over directions: Zn +1.69, Sn +1.67, Sb −1.68 (principal values −2.21, −1.49 and −1.33).", "Static permittivity, with the ions free and the cell held: 19.2 in the plane of a and b and 19.2 along c, with a mean of 19.2. Of the 1.25 that the ions add to the mean, 0.76 comes from the vibration at 192 cm⁻¹ (kinetic energy 42% Sb, 35% Zn and 23% Sn) and 0.36 from that at 200 cm⁻¹ (56% Zn and 42% Sb). The polar vibrations' mean frequency, weighted by what each adds and taken over inverse squares, is 193 cm⁻¹. That leaves out those under 178 cm⁻¹, which together add only 0.06.", "Optical vibrations at Γ, without the longitudinal shift, in cm⁻¹: 49* (×2), 67*, 70* (×2), 70, 132, 132, 147, 149* (×2), 168, 178* (×2), 180*, 182* (×2), 187, 192* (×2), 200*. Those marked * are infrared-active. The lowest one's kinetic energy is 52% Sb, 28% Sn and 21% Zn, and the highest one's 56% Zn and 42% Sb. With the field that a long polar wave brings, the highest frequency in any direction is 206 cm⁻¹."], "on_the_method": {"caveats": ["This tool's values are printed only as calculated, and are too unsure to count as results.", "In r²SCAN, whose gaps are usually too narrow, the least direct gap is only 0.18 eV, so the index and the figures that follow from it may be too large."]}}, "run_times": {"this_calculation": ["Our DFT code, r²SCAN DFPT Γ-point phonons, permittivity and Born charges with their ground state (8 atoms, 147 k-points, 960-point non-uniform k-mesh for the field's response in a reduced basis): 14 min on 16 vCPUs (AMD EPYC).", "Our DFT code, r²SCAN DFPT permittivity and Born charges with their ground state (8 atoms, 600 k-points, 3,640-point non-uniform k-mesh for the field's response in a reduced basis): 22 min on 32 vCPUs (Intel Xeon).", "Together these used 15 vCPU-hours."]}}